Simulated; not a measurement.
{"material": "PbSnO₃/Ba₀.₅Sr₀.₅Zr₀.₂₅Sn₀.₇₅O₃ on PbSnO₃(001)", "family": "junctions of perovskite oxides", "design": {"substrate": "PbSnO3", "face": "001", "first": "PbSnO3", "second": "Ba0.5Sr0.5Zr0.25Sn0.75O3"}, "junction": "PbSnO₃/Ba₀.₅Sr₀.₅Zr₀.₂₅Sn₀.₇₅O₃ on PbSnO₃(001)", "structure": "perovskite", "substrate": "PbSnO₃", "face": "(001)", "method": {"program": "dft", "version": "0.2.0 for most permittivities and relaxations of superlattices", "settings": "PAW at 520 eV. Each layer is relaxed in r²SCAN as a strained bulk crystal. Its band edges are those of a dielectric-dependent hybrid, which is PBE0 with its share of exact exchange set once to the inverse of the layer's electronic permittivity in r²SCAN. r²SCAN adds the shifts from a finer k-mesh and from spin–orbit coupling. The potentials at the atoms of an r²SCAN superlattice line up the two layers, whose middles are held while the interfaces relax, and the barriers are the mean of its two interfaces'."}, "check_against_measurements": {"summary": "The barrier for holes was compared with five measured junctions (Schafranek et al., 2011; Treske et al., 2015; Baniecki et al., 2017; Kim et al., 2019; Hoffmann et al., 2026), which are too few for a verdict. Two of the five are photoemission values that their authors think 0.3 and 0.4 eV too small, and two more junctions were left out since laboratories disagree. Its mean error was 0.58 eV in a value, more than the measured values' mean size of 0.34 eV, and 0.43 eV in a change between two junctions, which beats predicting no change (0.73 eV) only through one of the five. Two barriers calculated as 1.1 eV were measured as 0.16 and 0.30 eV, and one calculated as −0.54 eV as 0.15 eV. HSE06, which hadn't been chosen beforehand, did better on the same five, with 0.37 eV in a value and 0.16 eV in a change. The barrier for electrons did worse than predicting no change, with a mean error of 1.2 eV on six junctions, whose values were derived from valence offsets and gaps, or from tunnelling fits that their authors call underestimates (Kim et al., 2017 and 2019; Cho et al., 2021). Alloys and the gaps are unchecked.", "properties": {"barrier for holes": {"bar": "missed, with too few cases, an error in a change of 0.43 eV, against a bar of 0.35 and 0.73 for predicting no change, and an error in a value of 0.58 eV, against a bar of 0.17", "least_change_taken_as_resolved": "0.75 eV"}}, "failed": {"barrier for electrons": "an error in a change of 0.83 eV, against a bar of 0.13 and 0.27 for predicting no change"}}, "warnings": "An alloy is one small ordered cell, the interfaces are undoped, and the atoms don't vibrate. Whether a layer could be grown, or would relax its strain, separate or take another structure, is untested. Each bulk layer keeps a centre of inversion, so a ferroelectric is calculated unpolarised. The superlattice's free planes can polarise. In five junctions with a titanate, barring their moves in the plane changed the r²SCAN line-up by up to 0.05 eV. Relaxed in the DFT code's r²SCAN, eleven alloys' lattice constants lay from 0.1% below to 0.8% above the interpolated ones, so an alloy's strains can be out by that much. Two B cations in equal amounts are in rock-salt order, whose gap may be far from a random alloy's. The layers share an AO plane at one interface and a BO₂ plane at the other, and the barriers are the mean of the two. Those planes leave no charge even where the cations' valences differ, so any electron gas is left out.", "definitions": "The barrier for electrons is the second layer's conduction edge less the first's, and that for holes is the first's valence edge less the second's. Of the four methods, the last is the result, and the only one that the check against measurements speaks of. The substrate only sets the lattice in the plane. Strain is positive under tension, against a lattice that in an alloy is interpolated linearly between calculated ones.", "barriers_from_the_first_layer_into_the_second_eV": {"r²SCAN": {"electrons": 0.838, "holes": 0.438}, "HSE06": {"electrons": 0.864, "holes": 0.674}, "dielectric-dependent hybrid": {"electrons": 1.057, "holes": 1.009}, "that hybrid with spin–orbit coupling": {"electrons": 1.095, "holes": 0.996}}, "calculated_alignment": "straddling (type I)", "layers": [{"material": "PbSnO₃", "is_an_ordered_model_of_an_alloy": false, "strains_along_the_cell_vectors_in_the_plane_percent": [0.0, 0.0], "principal_strains_in_the_plane_percent": [0.0, 0.0], "strain_along_the_growth_percent": -0.24, "mean_bonds_A": {"Sn–O": 2.066}, "mean_B_O_B_angles_degrees": {"in the plane": 160.4, "across the plane": 159.3}, "electronic_permittivity_r2scan": 5.58, "share_of_exact_exchange": 0.179, "orbitals_of_the_edges_r2scan": {"valence": {"O 2p": 0.794, "Pb 6s": 0.194, "Pb 6p": 0.005}, "conduction": {"O 2s": 0.125, "O 2p": 0.263, "Sn 5s": 0.56, "Pb 6s": 0.045, "Pb 6p": 0.006}}, "gap_eV": {"r²SCAN": 2.191, "HSE06": 2.878, "dielectric-dependent hybrid": 3.022, "that hybrid with spin–orbit coupling": 3.003}, "structure_before_relaxing_A": {"symbols": ["O", "O", "O", "O", "O", "O", "O", "O", "O", "O", "O", "O", "Sn", "Sn", "Sn", "Sn", "Pb", "Pb", "Pb", "Pb"], "cell": [[5.759, 0.0, 0.0], [0.0, 5.759, 0.0], [0.0, 0.0, 8.144]], "positions": [[1.295775, 1.583725, -0.203611], [4.175275, 1.295775, 0.203611], [1.583725, 4.463225, -0.203611], [4.463225, 4.175275, 0.203611], [0.287934, 0.0, 2.036], [2.591566, 2.8795, 2.036], [1.295775, 1.583725, 4.275611], [4.175275, 1.295775, 3.868389], [1.583725, 4.463225, 4.275611], [4.463225, 4.175275, 3.868389], [-0.287934, 0.0, 6.108], [3.167434, 2.8795, 6.108], [0.0, 0.0, 0.0], [2.8795, 2.8795, 0.0], [0.0, 0.0, 4.072], [2.8795, 2.8795, 4.072], [2.8795, 0.0, 2.036], [0.0, 2.8795, 2.036], [2.8795, 0.0, 6.108], [0.0, 2.8795, 6.108]]}, "structure_after_relaxing_A": {"symbols": ["O", "O", "O", "O", "O", "O", "O", "O", "O", "O", "O", "O", "Sn", "Sn", "Sn", "Sn", "Pb", "Pb", "Pb", "Pb"], "cell": [[5.759, 0.0, 0.0], [0.0, 5.759, 0.0], [0.0, 0.0, 8.124748]], "positions": [[1.300225, 1.57681, 7.831419], [4.179725, 1.30269, 0.293329], [1.579275, 4.45631, 7.831419], [4.458775, 4.18219, 0.293329], [0.369822, 0.029134, 2.031187], [2.509678, 2.908634, 2.031187], [1.300225, 1.57681, 4.355703], [4.179725, 1.30269, 3.769045], [1.579275, 4.45631, 4.355703], [4.458775, 4.18219, 3.769045], [5.389178, -0.029134, 6.093561], [3.249322, 2.850366, 6.093561], [0.0, -0.0, 0.0], [2.8795, 2.8795, 0.0], [0.0, -0.0, 4.062374], [2.8795, 2.8795, 4.062374], [2.92934, -0.06949, 2.031187], [-0.04984, 2.81001, 2.031187], [2.82966, 0.06949, 6.093561], [0.04984, 2.94899, 6.093561]]}}, {"material": "Ba₀.₅Sr₀.₅Zr₀.₂₅Sn₀.₇₅O₃", "is_an_ordered_model_of_an_alloy": true, "strains_along_the_cell_vectors_in_the_plane_percent": [-0.83, -0.83], "principal_strains_in_the_plane_percent": [-0.83, -0.83], "strain_along_the_growth_percent": 0.93, "mean_bonds_A": {"Zr–O": 2.079, "Sn–O": 2.055}, "mean_B_O_B_angles_degrees": {"in the plane": 165.3, "across the plane": 172.3}, "electronic_permittivity_r2scan": 4.12, "share_of_exact_exchange": 0.243, "orbitals_of_the_edges_r2scan": {"valence": {"O 2p": 0.99, "Ba 5p": 0.006}, "conduction": {"O 2s": 0.224, "O 2p": 0.188, "Zr 5s": 0.027, "Zr 4d": 0.007, "Sn 5s": 0.459, "Ba 5s": 0.006, "Ba 6s": 0.044, "Sr 5s": 0.037}}, "gap_eV": {"r²SCAN": 3.467, "HSE06": 4.416, "dielectric-dependent hybrid": 5.088, "that hybrid with spin–orbit coupling": 5.093}, "structure_before_relaxing_A": {"symbols": ["O", "O", "O", "O", "O", "O", "O", "O", "O", "O", "O", "O", "Zr", "Sn", "Sn", "Sn", "Ba", "Sr", "Ba", "Sr"], "cell": [[5.759, 0.0, 0.0], [0.0, 5.759, 0.0], [0.0, 0.0, 8.252999]], "positions": [[1.295775, 1.583725, -0.206333], [4.175275, 1.295775, 0.206333], [1.583725, 4.463225, -0.206333], [4.463225, 4.175275, 0.206333], [0.287938, 0.0, 2.06325], [2.591562, 2.8795, 2.06325], [1.295775, 1.583725, 4.332833], [4.175275, 1.295775, 3.920166], [1.583725, 4.463225, 4.332833], [4.463225, 4.175275, 3.920166], [-0.287938, 0.0, 6.189749], [3.167438, 2.8795, 6.189749], [0.0, 0.0, 0.0], [2.8795, 2.8795, 0.0], [0.0, 0.0, 4.126499], [2.8795, 2.8795, 4.126499], [2.8795, 0.0, 2.06325], [0.0, 2.8795, 2.06325], [2.8795, 0.0, 6.189749], [0.0, 2.8795, 6.189749]]}, "structure_after_relaxing_A": {"symbols": ["O", "O", "O", "O", "O", "O", "O", "O", "O", "O", "O", "O", "Zr", "Sn", "Sn", "Sn", "Ba", "Sr", "Ba", "Sr"], "cell": [[5.759, 0.0, 0.0], [0.0, 5.759, 0.0], [0.008052, -0.028818, 8.288021]], "positions": [[1.258188, 1.625999, 8.170535], [4.144062, 1.286145, 0.055061], [1.62299, 4.444036, 8.232961], [4.508864, 4.104183, 0.117486], [0.100579, 0.033655, 2.093166], [2.710414, 2.842162, 2.083323], [1.578169, 1.293244, 4.258045], [4.51327, 1.617818, 4.071899], [1.253782, 4.112364, 4.216123], [4.188883, 4.436938, 4.029977], [5.666473, -0.062474, 6.194855], [3.056638, 2.88802, 6.204698], [0.0, 0.0, 0.0], [2.8795, 2.8795, -0.0], [0.004026, -0.014409, 4.144011], [2.883526, 2.865091, 4.144011], [2.882065, -0.006771, 2.087842], [0.023966, 2.87085, 2.105718], [2.884987, -0.022048, 6.200179], [-0.015915, 2.859332, 6.182304]]}}], "superlattice": {"thicknesses_A": {"Ba₀.₅Sr₀.₅Zr₀.₂₅Sn₀.₇₅O₃": 22.8, "PbSnO₃": 26.4}, "atoms_held": [1, 3, 6, 8, 11, 14, 17, 20, 23, 26, 29, 31, 34, 36, 39, 42, 45, 48, 51, 53, 56, 59, 63, 66, 70, 73, 76, 79, 82, 85, 89, 92, 95, 98, 102, 105, 108, 111, 115, 118], "structure_before_relaxing_A": {"symbols": ["O", "O", "O", "O", "O", "O", "O", "O", "O", "O", "O", "O", "O", "O", "O", "O", "O", "O", "O", "O", "O", "O", "O", "O", "O", "O", "O", "O", "O", "O", "O", "O", "O", "Zr", "Zr", "Zr", "Sn", "Sn", "Sn", "Sn", "Sn", "Sn", "Sn", "Sn", "Ba", "Ba", "Ba", "Sr", "Sr", "Sr", "Ba", "Ba", "Sr", "Sr", "Sr", "O", "O", "O", "O", "O", "O", "O", "O", "O", "O", "O", "O", "O", "O", "O", "O", "O", "O", "O", "O", "O", "O", "O", "O", "O", "O", "O", "O", "O", "O", "O", "O", "O", "O", "O", "O", "O", "O", "O", "Sn", "Sn", "Sn", "Sn", "Sn", "Sn", "Sn", "Sn", "Sn", "Sn", "Sn", "Sn", "Sn", "Pb", "Pb", "Pb", "Pb", "Pb", "Pb", "Pb", "Pb", "Pb", "Pb", "Pb", "Pb", "Pb"], "cell": [[5.759, 0.0, 0.0], [0.0, 5.759, 0.0], [0.022143, -0.07925, 49.197489]], "positions": [[1.272279, 1.575568, 49.080003], [1.258188, 1.625999, 8.170535], [1.26624, 1.597181, 16.458556], [4.152114, 1.257327, 8.343082], [4.160166, 1.228509, 16.631103], [1.637081, 4.393605, 49.142429], [1.62299, 4.444036, 8.232961], [1.631042, 4.415218, 16.520982], [4.516916, 4.075365, 8.405507], [4.524968, 4.046547, 16.693528], [0.100579, 0.033655, 2.093166], [0.108631, 0.004837, 10.381187], [0.116683, -0.023981, 18.669208], [2.710414, 2.842162, 2.083323], [2.718466, 2.813344, 10.371344], [2.726518, 2.784526, 18.659365], [1.578169, 1.293244, 4.258045], [1.586221, 1.264426, 12.546066], [1.594273, 1.235608, 20.834087], [4.51327, 1.617818, 4.071899], [4.521322, 1.589, 12.35992], [4.529374, 1.560182, 20.647941], [1.253782, 4.112364, 4.216123], [1.261834, 4.083546, 12.504144], [1.269886, 4.054728, 20.792165], [4.188883, 4.436938, 4.029977], [4.196935, 4.40812, 12.317998], [4.204987, 4.379302, 20.606019], [5.666473, 5.696526, 6.194855], [5.674525, 5.667708, 14.482876], [3.056638, 2.88802, 6.204698], [3.06469, 2.859202, 14.492719], [3.072742, 2.830384, 22.78074], [0.0, 0.0, -0.0], [0.008052, 5.730182, 8.288021], [0.016104, 5.701364, 16.576042], [2.887552, 2.850682, 8.288021], [2.895604, 2.821864, 16.576042], [0.004026, 5.744591, 4.144011], [0.012078, 5.715773, 12.432032], [0.02013, 5.686955, 20.720053], [2.883526, 2.865091, 4.144011], [2.891578, 2.836273, 12.432032], [2.89963, 2.807455, 20.720053], [2.882065, 5.752229, 2.087842], [2.890117, 5.723411, 10.375863], [2.898169, 5.694593, 18.663884], [0.023966, 2.87085, 2.105718], [0.032018, 2.842032, 10.393739], [0.04007, 2.813214, 18.68176], [2.884987, 5.736952, 6.200179], [2.893039, 5.708134, 14.4882], [5.743085, 2.859332, 6.182304], [5.751137, 2.830514, 14.470325], [5.759189, 2.801696, 22.758346], [1.322368, 1.49756, 24.529916], [1.322368, 1.49756, 32.654664], [1.322368, 1.49756, 40.779412], [4.201868, 1.22344, 25.116574], [4.201868, 1.22344, 33.241322], [4.201868, 1.22344, 41.36607], [4.179725, 1.30269, 0.293329], [1.601418, 4.37706, 24.529916], [1.601418, 4.37706, 32.654664], [1.601418, 4.37706, 40.779412], [4.480918, 4.10294, 25.116574], [4.480918, 4.10294, 33.241322], [4.480918, 4.10294, 41.36607], [4.458775, 4.18219, 0.293329], [0.391965, 5.708884, 26.854432], [0.391965, -0.050115, 34.97918], [0.391965, -0.050115, 43.103928], [2.531821, 2.829385, 26.854432], [2.531821, 2.829385, 34.97918], [2.531821, 2.829385, 43.103928], [1.322368, 1.49756, 29.178948], [1.322368, 1.49756, 37.303696], [1.322368, 1.49756, 45.428444], [4.201868, 1.22344, 28.59229], [4.201868, 1.22344, 36.717038], [4.201868, 1.22344, 44.841786], [1.601418, 4.37706, 29.178948], [1.601418, 4.37706, 37.303696], [1.601418, 4.37706, 45.428444], [4.480918, 4.10294, 28.59229], [4.480918, 4.10294, 36.717038], [4.480918, 4.10294, 44.841786], [5.411321, 5.650616, 22.792058], [5.411321, 5.650617, 30.916806], [5.411321, 5.650616, 39.041554], [5.411321, 5.650617, 47.166302], [3.271465, 2.771116, 30.916806], [3.271465, 2.771116, 39.041554], [3.271465, 2.771116, 47.166302], [0.022143, 5.67975, 24.823245], [0.022143, 5.679751, 32.947993], [0.022143, 5.679751, 41.072741], [2.901643, 2.80025, 24.823245], [2.901643, 2.80025, 32.947993], [2.901643, 2.80025, 41.072741], [2.8795, 2.8795, 0.0], [0.022143, 5.679751, 28.885619], [0.022143, 5.679751, 37.010367], [0.022143, 5.679751, 45.135115], [2.901643, 2.80025, 28.885619], [2.901643, 2.80025, 37.010367], [2.901643, 2.80025, 45.135115], [2.951483, 5.610261, 26.854432], [2.951483, 5.610261, 34.97918], [2.951483, 5.610261, 43.103928], [5.731303, 2.73076, 26.854432], [5.731303, 2.73076, 34.97918], [5.731303, 2.73076, 43.103928], [2.851803, -0.009759, 22.792058], [2.851803, -0.009759, 30.916806], [2.851803, -0.009759, 39.041554], [2.851803, -0.009759, 47.166302], [0.071983, 2.869741, 30.916806], [0.071983, 2.86974, 39.041554], [0.071983, 2.869741, 47.166302]]}, "structure_after_relaxing_A": {"symbols": ["O", "O", "O", "O", "O", "O", "O", "O", "O", "O", "O", "O", "O", "O", "O", "O", "O", "O", "O", "O", "O", "O", "O", "O", "O", "O", "O", "O", "O", "O", "O", "O", "O", "Zr", "Zr", "Zr", "Sn", "Sn", "Sn", "Sn", "Sn", "Sn", "Sn", "Sn", "Ba", "Ba", "Ba", "Sr", "Sr", "Sr", "Ba", "Ba", "Sr", "Sr", "Sr", "O", "O", "O", "O", "O", "O", "O", "O", "O", "O", "O", "O", "O", "O", "O", "O", "O", "O", "O", "O", "O", "O", "O", "O", "O", "O", "O", "O", "O", "O", "O", "O", "O", "O", "O", "O", "O", "O", "O", "Sn", "Sn", "Sn", "Sn", "Sn", "Sn", "Sn", "Sn", "Sn", "Sn", "Sn", "Sn", "Sn", "Pb", "Pb", "Pb", "Pb", "Pb", "Pb", "Pb", "Pb", "Pb", "Pb", "Pb", "Pb", "Pb"], "cell": [[5.759, 0.0, 0.0], [0.0, 5.759, 0.0], [0.022143, -0.07925, 49.197489]], "positions": [[1.327465, 1.556188, 49.086755], [1.258188, 1.625999, 8.170535], [1.270539, 1.592879, 16.45184], [4.152114, 1.257327, 8.343082], [4.172827, 1.250634, 16.656154], [1.662004, 4.424007, 49.052911], [1.62299, 4.444036, 8.232961], [1.616336, 4.40863, 16.501], [4.516916, 4.075365, 8.405507], [4.503739, 4.067308, 16.70103], [0.162477, 0.02452, 2.110726], [0.108631, 0.004837, 10.381187], [0.155477, -0.065098, 18.675302], [2.61736, 2.882789, 2.10292], [2.718466, 2.813344, 10.371344], [2.666251, 2.802933, 18.666672], [1.542348, 1.32678, 4.299832], [1.586221, 1.264426, 12.546066], [1.630468, 1.199256, 20.908169], [4.472145, 1.590205, 4.037415], [4.521322, 1.589, 12.35992], [4.555715, 1.584918, 20.521489], [1.268021, 4.139071, 4.287348], [1.261834, 4.083546, 12.504144], [1.252614, 4.037799, 20.849958], [4.21177, 4.411677, 4.015629], [4.196935, 4.40812, 12.317998], [4.189102, 4.396909, 20.602519], [5.641785, 5.715421, 6.201618], [5.674525, 5.667708, 14.482876], [3.084615, 2.883563, 6.209961], [3.06469, 2.859202, 14.492719], [3.202464, 2.656672, 22.768147], [-0.009851, 0.028252, 0.022937], [0.008052, 5.730182, 8.288021], [0.01799, 5.705562, 16.579777], [2.887552, 2.850682, 8.288021], [2.888551, 2.82733, 16.578357], [0.002531, 5.746101, 4.154976], [0.012078, 5.715773, 12.432032], [0.017888, 5.69368, 20.731642], [2.870491, 2.872218, 4.155647], [2.891578, 2.836273, 12.432032], [2.907919, 2.814272, 20.723439], [2.882695, 5.762057, 2.102207], [2.890117, 5.723411, 10.375863], [2.901924, 5.706103, 18.677288], [0.008836, 2.871805, 2.155457], [0.032018, 2.842032, 10.393739], [0.036896, 2.846613, 18.65145], [2.881521, 5.738903, 6.202381], [2.893039, 5.708134, 14.4882], [5.736998, 2.850745, 6.192895], [5.751137, 2.830514, 14.470325], [5.765339, 2.817721, 22.723901], [1.244787, 1.547834, 24.569784], [1.322368, 1.49756, 32.654664], [1.323033, 1.497236, 40.780908], [4.128095, 1.133295, 25.033331], [4.201868, 1.22344, 33.241322], [4.200345, 1.221276, 41.357647], [4.195716, 1.346928, 0.194402], [1.623357, 4.387134, 24.51264], [1.601418, 4.37706, 32.654664], [1.602799, 4.376971, 40.790453], [4.556191, 3.998006, 24.967468], [4.480918, 4.10294, 33.241322], [4.488986, 4.096635, 41.359605], [4.504904, 4.142755, 0.264329], [0.367601, 5.675249, 26.838317], [0.391965, -0.050115, 34.97918], [0.384736, -0.036252, 43.096802], [2.547623, 2.842797, 26.837461], [2.531821, 2.829385, 34.97918], [2.540404, 2.828432, 43.101027], [1.296897, 1.509783, 29.139885], [1.322368, 1.49756, 37.303696], [1.280726, 1.54352, 45.418856], [4.161835, 1.180139, 28.59645], [4.201868, 1.22344, 36.717038], [4.139441, 1.161916, 44.896401], [1.621806, 4.392254, 29.152814], [1.601418, 4.37706, 37.303696], [1.678548, 4.450032, 45.372143], [4.501301, 4.069502, 28.597299], [4.480918, 4.10294, 36.717038], [4.543997, 4.040975, 44.870246], [5.467361, 5.717739, 22.76682], [5.414257, 5.644963, 30.912425], [5.411321, 5.650616, 39.041554], [5.480681, 5.595966, 47.140023], [3.266708, 2.76122, 30.911883], [3.271465, 2.771116, 39.041554], [3.259621, 2.816604, 47.160262], [0.032929, 5.65927, 24.798952], [0.022143, 5.679751, 32.947993], [0.018079, 5.680197, 41.066056], [2.881199, 2.786312, 24.797007], [2.901643, 2.80025, 32.947993], [2.906535, 2.797897, 41.068994], [2.897085, 2.906186, 0.031685], [0.011073, 5.669299, 28.877257], [0.022143, 5.679751, 37.010367], [0.028442, 5.683972, 45.120778], [2.905303, 2.792182, 28.876837], [2.901643, 2.80025, 37.010367], [2.89498, 2.800066, 45.134074], [2.920552, 5.588435, 26.84951], [2.951483, 5.610261, 34.97918], [2.932207, 5.595251, 43.103], [5.760736, 2.714379, 26.80074], [5.731303, 2.73076, 34.97918], [5.746554, 2.725985, 43.093916], [2.937697, 0.030779, 22.776594], [2.854334, -0.007961, 30.908935], [2.851803, -0.009759, 39.041554], [2.871104, -0.002654, 47.138691], [0.067585, 2.86944, 30.906908], [0.071983, 2.86974, 39.041554], [-0.005932, 2.922862, 47.210618]]}}, "run_times": ["r²SCAN relaxation of a strained layer in the DFT code, 4 runs (20 atoms): 55 to 279 s each on 16 vCPUs (AMD EPYC, Intel Xeon).", "r²SCAN bands and permittivity of a strained layer in the DFT code, 2 runs (20 atoms): 135 to 203 s each on 16 vCPUs (AMD EPYC, Intel Xeon).", "r²SCAN, HSE06, dielectric-dependent hybrid and spin–orbit levels of a strained layer in the DFT code, 2 runs (20 atoms): 162 to 228 s each on 16 vCPUs (AMD EPYC, Intel Xeon).", "r²SCAN relaxation of the superlattice (120 atoms): 438 s on 16 vCPUs (Intel Xeon)."]}